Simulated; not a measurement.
{"formula": "ErPdBi", "space_group": "F-43m", "property": "the elastic constants, and the bulk, shear and Young's moduli", "method": {"name": "small strains, starting from the crystal as relaxed in RPBE", "program": "our DFT code", "run_in": "RPBE", "as_run": ["Our DFT code strained the relaxed crystal, in RPBE."], "in_general": "The cell is strained slightly along each independent direction, its atoms are relaxed, and the elastic constants are read from the stresses, in the ground state's own method and magnetic order. The moduli are Hill's means for a dense polycrystal at 0 K. They say how a perfect crystal gives at first, and nothing of when it yields or breaks. Our DFT code, VASP or ABINIT gives the forces and stresses, and our own scripts fit the constants to them. Outside our DFT code they also relax the atoms, and they correct VASP's stress for its cutoff.", "caveats": ["Our PAW files hold the 4f electrons of Er in the core, as those of a trivalent ion, so its 4f moments and levels are left out unless a method treats that shell by name."]}, "notes": ["Our DFT code strained the relaxed crystal, in RPBE."], "values": {"bulk_modulus_in_GPa": 74, "shear_modulus_in_GPa": 35, "Young's_modulus_in_GPa": 90}, "structure": {"cell": {"a": 6.756}, "sites": [["Er", "4a", 0, 0, 0], ["Pd", "4c", 0.25, 0.25, 0.25], ["Bi", "4b", 0.5, 0.5, 0.5]], "relaxed_in": "RPBE", "starting_structure": "a calculated one from the Materials Project"}, "notes_on_the_results": {"notes": ["Elastic constants in GPa (atoms relaxed under strains of about 2%): C₁₁ = 116, C₁₂ = 52.8, C₄₄ = 37.3.", "A polycrystal, by Hill's mean: bulk modulus 73.8 GPa, shear modulus 34.9 GPa, Young's modulus 90.4 GPa, Poisson's ratio 0.30."]}, "run_times": {"this_calculation": ["Our DFT code, RPBE relaxation in a fixed cell for the elastic constants, 2 runs (3 atoms, 16×16×16 k-mesh, 4 steps): 20 to 39 s each on 16 vCPUs."]}}